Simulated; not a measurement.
{"formula": "Cs3Mg2GeBr9", "space_group": "P-3m1", "property": "spin–orbit splittings at the band edges", "method": {"name": "r²SCAN with spin–orbit coupling", "program": "dft", "known_error": "In our tests on 11 semiconductors with no atom heavier than tellurium, r²SCAN's split-off energies were typically 5% under the measured ones (in Carrier and Wei, arXiv:cond-mat/0403409), while its gaps are usually too narrow, and its spin splittings have had only one test against measurement (Sakano et al., arXiv:1205.3005)."}, "notes": ["The bands, and so the gap, were made self-consistent with spin–orbit coupling, with no atom moved.", "The crystal has an inversion, which with time reversal keeps every level twofold, so no band's spins are split.", "The remaining notes are on the crystal's structure and ground state.", "The gap of a halide in r²SCAN+rVV10 is typically 25 to 35% too narrow, by our tests."], "values": {"r²SCAN_gap_without_the_coupling_eV": 2.86, "r²SCAN_gap_with_the_coupling_eV": 2.84, "valence_top_at": "H", "conduction_bottom_at": "A", "valence_spin_splitting_meV": 0, "valence_spin_splitting_coefficient_α_eV_Å": 0, "conduction_spin_splitting_meV": 0, "conduction_spin_splitting_coefficient_α_eV_Å": 0}, "structure": {"cell": {"a": 7.641, "c": 9.365}, "sites": [["Cs", "1a", 0, 0, 0], ["Cs", "2d", "1/3", "2/3", 0.3351], ["Mg", "2d", "1/3", "2/3", 0.8393], ["Ge", "1b", 0, 0, 0.5], ["Br", "3e", 0.5, 0, 0], ["Br", "6i", 0.1701, 0.8299, 0.6717]], "relaxed_in": "r²SCAN+rVV10", "starting_structure": "a calculated one from the Alexandria database"}, "ground_state": {"method": "r²SCAN+rVV10", "program": "dft", "energy_above_hull_meV_per_atom": 32, "magnetic_order": "none"}, "notes_on_the_results": {"notes": ["Without the coupling, neither edge is a threefold level that lies clear of the other bands, so no split-off energy is given."]}, "run_times": {"this_property": ["r²SCAN single point, 2 runs (15 atoms): 9 s (18 k-points) and 13 s (100 k-points) on 4 vCPUs (Intel Xeon).", "r²SCAN single point with band energies, 2 runs (15 atoms, 18 k-points): 19 s (bands at 6 k-points) and 39 s (bands at 25 k-points) on 4 vCPUs (Intel Xeon).", "r²SCAN+SOC single point with band energies (15 atoms, 18 k-points, with a search for the band edges over many further k-points): 6 s on 16 vCPUs (AMD EPYC).", "Together these used 6.9 vCPU-minutes."]}}